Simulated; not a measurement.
{"formula": "Ta3NbOs2", "space_group": "Cmmm", "property": "relaxed structure and formation energy", "method": {"name": "r²SCAN", "program": "our DFT code", "known_error": "On alloys and other crystals with few anions or none in our tests, it missed measured formation enthalpies by 0.05 eV per atom and volumes by 1.5% on average. Its competing phases and elements may have used any of our builds. Put on one zero, their energies agreed within 0.13 meV per atom in nine of ten, but about one magnetic run in fifty ended in another state."}, "notes": ["A learned potential took the relaxation's first steps, and DFT finished it. No distortion of lower symmetry was looked for, except any that an order of spins or orbitals brings, so the crystal may be unstable against one.", "The values with spin–orbit coupling rest on a further run, with no atom moved. All the others leave it out. In our tests on six compounds, our DFT code and VASP differed by 0.01 eV per atom on average in the coupling's effect on the formation energy.", "The hull is built from a list of measured and predicted phases of these elements, in the same method. Most of those were relaxed by a learned potential and then loosely by DFT, which in a few left the potential's cell as it was.", "In our tests the cohesive energies of 22 transition metals missed by 0.4 eV per atom on average, and a compound carries its elements' errors in proportion.", "The states at the Fermi level are averaged over about 0.1 eV.", "A label such as Ta1 counts that element's sites, in the structure's order.", "The formation energy is relative to bcc Ta, bcc Nb and hcp Os."], "values": {"formation_energy_eV_per_atom": -0.383, "energy_above_hull_meV_per_atom": 31, "cohesive_energy_eV_per_atom": 8.14, "band_gap_eV": 0.0, "states_at_fermi_level_per_eV_per_atom": 0.29, "unenhanced_sommerfeld_coefficient_mJ_per_K2_per_mol_of_atoms": 0.69, "density_g_per_cm3": 17.1, "volume_Å3_per_atom": 16.45, "magnetic_order": "none", "formation_energy_with_spin_orbit_eV_per_atom": -0.398, "band_gap_with_spin_orbit_eV": 0.0, "states_at_fermi_level_with_spin_orbit_per_eV_per_atom": 0.29, "dimensions_of_bonding": 3, "is_polar": false, "nearest_neighbours_Å": {"Ta–Os": 2.75, "Ta–Nb": 2.77}, "neighbours": {"Ta1": "4 Nb at 2.77 Å, 4 Os at 2.81 Å and 6 Ta (2 at 3.18 and 4 at 3.22 Å)", "Ta2": "6 Os (2 at 2.75 and 4 at 2.77 Å), 2 Nb at 2.79 Å and 6 Ta (2 at 3.18, 2 at 3.20 and 2 at 3.22 Å)", "Nb": "8 Ta (4 at 2.77 and 4 at 2.79 Å), 2 Nb at 3.18 Å and 4 Os at 3.24 Å", "Os": "8 Ta (2 at 2.75, 4 at 2.77 and 2 at 2.81 Å), 4 Os (2 at 3.17 and 2 at 3.18 Å) and 2 Nb at 3.24 Å"}, "lowest_mixture_of_other_formulas": [{"formula": "Ta11Nb4Os9", "space_group": "Pm", "share_of_atoms": 0.4, "formation_energy_eV_per_atom": -0.394, "structure_is_from": "our own calculations"}, {"formula": "Ta5Nb3Os4", "space_group": "Pm", "share_of_atoms": 0.4, "formation_energy_eV_per_atom": -0.397, "structure_is_from": "our own calculations"}, {"formula": "Ta3Os", "space_group": "Pm-3n", "share_of_atoms": 0.2, "formation_energy_eV_per_atom": -0.374, "structure_is_by_analogy": true}], "energy_above_that_mixture_meV_per_atom": 8}, "structure": {"cell": {"a": 4.53, "b": 13.694, "c": 3.182}, "sites": [["Ta", "2a", 0, 0, 0], ["Ta", "4i", 0, 0.3326, 0], ["Nb", "2c", 0.5, 0, 0.5], ["Os", "4j", 0, 0.1692, 0.5]], "relaxed_in": "r²SCAN", "before_relaxation": {"source": "a calculated one from the Alexandria database", "space_group": "Cmmm", "cell": {"a": 4.553, "b": 13.737, "c": 3.203}, "sites": [["Ta", "2a", 0, 0, 0], ["Ta", "4i", 0, 0.3328, 0], ["Nb", "2c", 0.5, 0, 0.5], ["Os", "4j", 0, 0.169, 0.5]]}}, "notes_on_the_results": {"notes": ["The crystal lies 31 meV per atom above another structure of this formula, one from our own calculations in space group P-3m1. That structure has a formation energy of −0.414 eV per atom and 16.4 Å³ per atom, and is listed with 6 atoms in its primitive cell. On its own mesh of k-points, that structure's gap is zero in r²SCAN.", "The relaxed crystal is itself among the listed phases, one from Alexandria.", "No lower state came from starting with parallel or opposed spins.", "Its electrons could fill whole bands, but these overlap the next by at least 1.24 eV."]}, "run_times": {"relaxation_and_ground_state": ["The learned potential PET-MAD, first guess at the structure, which DFT may not use (6 atoms): 11 s on 4 vCPUs (Intel Xeon).", "Our DFT code, r²SCAN single point, 10 runs: from 7 s (6 atoms, 320 k-points, light settings) to 28 s (6 atoms, 320 k-points, spin-polarised, light settings) on 4 vCPUs (Intel Xeon), summing to 2.8 min.", "Our DFT code, r²SCAN single point, 2 runs (12 atoms, spin-polarised, light settings): 15 s (192 k-points) and 23 s (168 k-points) on 16 vCPUs (Intel Xeon).", "Our DFT code, r²SCAN relaxation (6 atoms, 384 k-points, 6 steps): 16 s on 4 vCPUs (Intel Xeon).", "Our DFT code, r²SCAN relaxation (6 atoms, 864 k-points, 5 steps): 13 s on 16 vCPUs (Intel Xeon).", "Our DFT code, r²SCAN single point with band energies (6 atoms, 432 k-points, bands at 359 k-points): 10 s on 16 vCPUs (Intel Xeon).", "Our DFT code, r²SCAN single point with density of states (6 atoms, 243 k-points, 1,944-point k-mesh for the density of states): 13 s on 4 vCPUs (Intel Xeon).", "Our DFT code, r²SCAN+SOC single point with density of states (6 atoms, 243 k-points, 1,944-point k-mesh for the density of states): 24 s on 16 vCPUs (Intel Xeon).", "Together these used 36 vCPU-minutes."]}}